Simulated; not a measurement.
{"formula": "ScCo5Zn7", "space_group": "Imm2", "property": "plasma frequency and Fermi velocity", "method": {"name": "r²SCAN", "program": "The DFT code and BoltzTraP2 26.3.1", "known_error": "In our tests on 28 metals, its plasma frequencies missed the measured ones by 13% in the median and were mostly too high, most of all in the magnets Fe and FeSn, at 1.7 and 2.6 times the measured."}, "notes": ["BoltzTraP2 interpolated the bands from 1408 irreducible k-points. The sums over the Fermi surface are at 300 K, without spin–orbit coupling. The plasma frequency is Drude's, unscreened. All electrons are taken to have one mean free path λ, which isn't calculated. Correlations that make electrons heavier are left out.", "These are the figures of the magnetic order that is given, and can change much with that order.", "The remaining notes are on the crystal's structure and ground state.", "r²SCAN puts the magnetic metals Cr, Fe and Co too low in energy beside many of their compounds, so one that has been made can seem unstable, most of all where that element is among its competing phases.", "r²SCAN can give a metal moments that are too large, or that the real one lacks, and can choose the wrong order."], "values": {"plasma_frequency_eV": 3.72, "rms_fermi_velocity_1e5_m_per_s": 4.35, "resistivity_times_mean_free_path_1e-16_ohm_m2": 18.4, "lowest_plasma_frequency_eV": 3.25, "highest_plasma_frequency_eV": 4.03, "resistivity_times_mean_free_path_along_best_axis_1e-16_ohm_m2": 17.0, "resistivity_times_mean_free_path_along_worst_axis_1e-16_ohm_m2": 21.7, "spin_polarisation_of_current_percent": 76}, "structure": {"cell": {"a": 4.844, "b": 8.446, "c": 8.509}, "sites": [["Sc", "2a", 0, 0, 0], ["Co", "2b", 0, 0.5, 0.2934], ["Co", "8e", 0.2464, 0.2431, 0.7812], ["Zn", "2a", 0, 0, 0.3448], ["Zn", "2a", 0, 0, 0.675], ["Zn", "2b", 0, 0.5, 0.7511], ["Zn", "4d", 0, 0.2926, 0.5279], ["Zn", "4d", 0, 0.3415, 0.0309]], "relaxed_in": "r²SCAN", "starting_structure": "a calculated one from the Alexandria database"}, "ground_state": {"method": "r²SCAN", "program": "dft", "energy_above_hull_meV_per_atom": 7, "magnetic_order": "ferromagnetic"}, "notes_on_the_results": {"notes": ["The plasma frequency is 4.03 eV along c, 3.82 along b and 3.25 along a, with a root mean square of 3.72.", "The resistivity times λ is 17.0 × 10⁻¹⁶ Ω m² along b, 17.1 along c and 21.7 along a, with a harmonic mean of 18.4.", "The mean plasma frequency is 3.48 eV for the majority spin and 1.30 eV for the minority spin, which add in squares. In these sums the two spins have 0.20 and 0.17 states per eV and atom, with root-mean-square velocities of 5.52 and 2.26 × 10⁵ m/s. With one relaxation time, the current's spin polarisation is 76%, in favour of the majority spin."]}, "run_times": {"this_property": ["r²SCAN single point with band energies, 9 runs (13 atoms, 600 k-points, spin-polarised): from 45 s (bands at 89 k-points) to 1.7 min (bands at 469 k-points) on 16 vCPUs (AMD EPYC), summing to 12 min.", "BoltzTraP2, band interpolation and Boltzmann transport, 4 runs (13 atoms, 18 bands): from 10 s (89 irreducible k-points) to 23 s (1,408 irreducible k-points) on 4 vCPUs (AMD EPYC), summing to 59 s.", "Together these used 3.4 vCPU-hours."]}}